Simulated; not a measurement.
{"formula": "Li15Nb16O48", "space_group": "R3", "property": "Bader charges", "method": {"name": "r²SCAN, with Bader's analysis of the density", "program": "our DFT code", "known_error": "In our tests on over 100 crystals, our DFT code's and VASP's mean charges of an element differed by 0.01 e in the median, and by about 0.3 e at most, in perchlorates, where our DFT code's match a calculation with all the electrons."}, "notes": ["Sites are numbered by element in the order of the structure's list, and are given only where an element's atoms differ by 0.05 e or more.", "A Bader charge is not an oxidation state: in a salt it's usually smaller, and in an alloy it also counts how the atoms share the space.", "Our own script averages the atoms' charges, and gives any maximum of the density on a bond between two like atoms of a non-metal or metalloid to those atoms.", "Electrons between the atoms, as in an electride, count as an atom's unless the density has a maximum there.", "The remaining notes are on the crystal's structure and ground state.", "Without a U, r²SCAN can turn an insulating oxide or halide with moments into a metal.", "r²SCAN can give a metal moments that are too large, or that the real one lacks, and can choose the wrong order."], "caution": "The crystal's structure or ground state is in some doubt; see the notes after the results.", "structure": {"cell": {"a": 10.285, "c": 27.79}, "sites": [["Li", "3a", 0, 0, 0], ["Li", "3a", 0, 0, 0.2489], ["Li", "3a", 0, 0, 0.4978], ["Li", "9b", 0.0004, 0.4997, 0.248], ["Li", "9b", 0.0021, 0.5014, 0.7472], ["Li", "9b", 0.003, 0.5005, 0.9971], ["Li", "9b", 0.1654, 0.3316, 0.8311], ["Nb", "3a", 0, 0, 0.1393], ["Nb", "3a", 0, 0, 0.389], ["Nb", "3a", 0, 0, 0.6391], ["Nb", "3a", 0, 0, 0.8885], ["Nb", "9b", 0.0017, 0.5009, 0.6391], ["Nb", "9b", 0.0067, 0.5042, 0.3885], ["Nb", "9b", 0.1671, 0.334, 0.2224], ["Nb", "9b", 0.1656, 0.3324, 0.4723], ["O", "9b", 0.0033, 0.3152, 0.0234], ["O", "9b", 0.0043, 0.6893, 0.2736], ["O", "9b", 0.003, 0.6896, 0.7733], ["O", "9b", 0.005, 0.1898, 0.2742], ["O", "9b", 0.005, 0.3156, 0.5245], ["O", "9b", 0.0052, 0.8147, 0.0244], ["O", "9b", 0.0052, 0.8161, 0.5238], ["O", "9b", 0.0102, 0.2033, 0.775], ["O", "9b", 0.0151, 0.851, 0.6878], ["O", "9b", 0.0163, 0.1602, 0.4408], ["O", "9b", 0.0173, 0.1612, 0.9404], ["O", "9b", 0.0172, 0.8553, 0.1905], ["O", "9b", 0.1695, 0.0223, 0.1064], ["O", "9b", 0.1713, 0.0227, 0.6066], ["O", "9b", 0.1716, 0.1484, 0.3572], ["O", "9b", 0.172, 0.1489, 0.857]], "relaxed_in": "r²SCAN", "starting_structure": "a calculated one from the Materials Project"}, "values": {"mean_charges_e": {"Li": 0.91, "Nb": 2.88, "O": -1.24}, "charges_of_unlike_sites_e": {"O1": -1.26, "O2": -1.26, "O3": -1.25, "O4": -1.26, "O5": -1.25, "O6": -1.26, "O7": -1.26, "O8": -1.15, "O9": -1.19, "O10": -1.25, "O11": -1.25, "O12": -1.25, "O13": -1.21, "O14": -1.26, "O15": -1.26, "O16": -1.25}, "mean_basin_volumes_Å3": {"Li": 3.1, "Nb": 9.1, "O": 13.7}}, "ground_state": {"method": "r²SCAN", "program": "our DFT code", "energy_above_hull_meV_per_atom": 24, "magnetic_order": "ferromagnetic"}, "notes_on_the_results": {"notes": ["The remaining notes are on the crystal's structure and ground state.", "The ground state's Fermi level lies less than 0.1 eV below a gap of about 3.9 eV, with 1 hole between them for every 79 atoms. A functional without exact exchange, or a high symmetry, can spread out a carrier that the real crystal traps."]}, "run_times": {"this_property": ["Our DFT code, r²SCAN single point with Bader charges (79 atoms, 5×5×5 k-mesh, spin-polarised): 7.3 min on 16 vCPUs (AMD EPYC)."]}}